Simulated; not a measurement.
{"material": "amorphous SiO₂/largely crystalline HfO₂ with an oxide layer of 75% Sn and 25% Nd", "family": "dipole layers between amorphous silica and largely crystalline hafnia", "design": {"dopant": "Sn", "codopant": "Nd", "share": 25}, "added_cations_1e14_per_cm2": {"Nd": 1.81, "Sn": 5.44}, "method": "Learned potentials made this structure. NEP89 quenched the two films, and PET-MAD relaxed them, and then, with every mass set to 25 u, melted the middle of the stack at 5000 K, held it at 3200 K for 4.5 ps, cooled it to 1400 K in 9 ps and then to 100 K, and relaxed it. r²SCAN in our DFT code at 500 eV (PAW, Γ point, dipole correction) then relaxed it for up to 12 steps, towards 0.12 eV/Å. Atoms tagged 0 stayed where the potentials put them, and those tagged 2 moved as one body. The undoped stacks' and crystalline oxides' values were calculated beforehand in our DFT code, with the same PAW files. A threshold shift is the vacuum step of a blank, which is the same stack with a layer of HfO₂, less this stack's. The learned potential is poor for open 4f shells, so it melted La in place of Nd, and only the DFT relaxation tells the two apart. There Nd is trivalent, with its 4f electrons held in the core, so their levels are left out of the gap.", "check_against_measurements": "This method missed its check: for six elements, differences between mean shifts were 0.32 V off, where 0.25 was allowed and predicting no change gives 0.44. That supports a large change's direction, and not its size. The other quantities are unchecked. No measured shift was compared for Nd. No measured shift was compared for Sn.", "limits": "There is no silicon channel, gate metal or fixed charge, and the layer was put at the interface by hand. The potentials have no explicit long-range electrostatics. PET-MAD's energies favour large dipoles more than r²SCAN's do, so it probably exaggerates differences between layers. The slab's free faces can set its gap. The melt's height is fixed by an assumed volume for each oxide, which the added thickness mostly repeats.", "note": "This is one small glass. Its step scatters from glass to glass by 0.6 to 1.2 V, depending on the layer, so only the mean of many is a prediction. A state's shares are as our DFT code divides it among the atoms, and another division would give other shares.", "caution": "Some of these results are doubtful; see the notes after them.", "zero_of_the_shifts": "The blank only adds HfO₂ to HfO₂, which should shift nothing, yet its vacuum step lies 0.26 ± 0.05 V from that of the stack with no layer, for an unknown cause. So the zero of these shifts is unsure by about that much, and those from the blank were mostly more negative than the measured ones. This layer's mean shift is negative from the blank and positive from the stack with no layer, so the calculation doesn't show which way it moves a threshold.", "threshold_shift_of_all_cells_V": {"mean": -0.174, "standard_error": 0.07, "cells": 122, "mean_from_the_stack_with_no_layer": 0.072}, "r2SCAN": {"vacuum_step_hafnia_less_silica_eV": -1.577, "slab_gap_eV": 2.583, "highest_filled_state_shares": {"Si": 0.0, "O": 0.96, "Hf": 0.02, "Sn": 0.02, "Nd": 0.0}, "lowest_empty_state_shares": {"Si": 0.01, "O": 0.59, "Hf": 0.07, "Sn": 0.34, "Nd": 0.0}, "threshold_shift_V": 0.104, "largest_force_left_eV_per_angstrom": 0.09, "dopants": {"Nd": {"effective_coordination_number": 4.57, "oxygen_bond_angstrom": 2.343, "share_of_its_oxygens_on_Si": 1.0, "share_of_its_oxygens_on_Hf": 0.12}, "Sn": {"effective_coordination_number": 4.73, "oxygen_bond_angstrom": 2.017, "share_of_its_oxygens_on_Si": 0.23, "share_of_its_oxygens_on_Hf": 0.68}}, "Si_O_Si_bridges": 40, "oxygens_on_one_Si": 16, "O_O_bonds": 0}, "structure_from_the_learned_potentials": {"cell_angstrom": [10.5, 10.5, 29.0], "elements": "Si Si O O O O O Si O O Si O O O Si O O O Si O O Si Si O O O O Si O O O O Si O Si O Si O Si O O O O O Si O Si Si Si O O Si Si O O O O O O Si O O O O O Si O Si Si O Si O O O O Hf O Hf Hf Hf O O O O O O Hf Hf Hf O O O Hf Hf Hf O O O O O Hf O O O O Hf Hf O O Hf O Hf O O O Hf Hf O O O Hf Hf O O Hf O Hf Hf O Hf O Hf O O O O O O O O O O O O Sn O O O Nd O O Sn Sn O O Sn O O Sn O O O Nd Sn O O O", "tags": "00011101010000001100100100011011000111101101111110000000010110110001011022212212211211211212211211212222111122221212121212111122212211111111222211111111111111111111111", "positions_angstrom": [[7.484, 8.54, 6.016], [7.099, 0.85, 6.004], [1.597, 6.34, 5.673], [3.365, 6.095, 16.605], [5.409, 4.222, 12.006], [9.809, 3.122, 11.298], [4.735, 9.194, 8.682], [9.283, 4.386, 12.318], [6.748, 2.186, 5.138], [1.459, 3.156, 9.895], [2.865, 2.581, 6.141], [6.34, 3.605, 7.248], [8.898, 7.745, 6.062], [1.711, 3.65, 5.704], [1.023, 4.974, 6.315], [5.766, 0.5, 6.904], [5.799, 6.747, 11.434], [6.493, 4.859, 9.625], [5.43, 6.338, 5.779], [4.28, 2.982, 5.5], [3.029, 1.153, 10.078], [6.027, 9.98, 8.154], [9.657, 0.68, 7.834], [2.82, 5.024, 11.987], [5.428, 6.012, 7.394], [2.886, 7.628, 7.63], [1.308, 4.886, 7.917], [3.87, 3.821, 11.677], [1.062, 6.409, 10.267], [9.919, 5.189, 6.123], [6.843, 10.496, 9.498], [3.233, 2.431, 12.395], [6.574, 5.019, 8.031], [10.076, 2.051, 8.629], [5.82, 3.424, 5.707], [1.128, 0.635, 11.888], [2.761, 0.94, 11.693], [3.68, 10.294, 12.286], [1.645, 5.849, 12.78], [6.456, 7.503, 5.35], [1.615, 7.86, 15.594], [9.802, 4.635, 9.354], [7.07, 8.876, 7.564], [1.791, 7.444, 12.526], [6.411, 5.295, 11.213], [7.966, 5.12, 11.777], [8.268, 5.838, 19.27], [2.852, 6.871, 15.227], [8.271, 10.13, 10.268], [3.097, 2.569, 7.74], [2.08, 8.963, 5.544], [1.762, 10.338, 6.374], [2.645, 7.499, 6.026], [8.332, 1.097, 7.024], [2.472, 10.2, 7.818], [7.482, 9.965, 5.204], [10.321, 6.966, 8.074], [2.612, 8.72, 10.037], [4.007, 6.961, 5.336], [0.455, 5.756, 8.99], [4.223, 7.54, 14.598], [2.395, 1.121, 5.62], [9.439, 10.112, 9.021], [3.928, 3.574, 10.062], [0.201, 0.15, 6.704], [9.241, 6.435, 6.952], [7.943, 5.784, 7.644], [10.372, 3.174, 9.726], [3.154, 8.936, 8.552], [0.082, 5.331, 12.605], [2.875, 2.593, 9.337], [5.884, 4.93, 5.052], [5.553, 4.166, 21.932], [5.555, 7.667, 21.925], [8.08, 0.673, 22.126], [0.132, 7.74, 19.878], [8.077, 7.671, 22.123], [4.296, 0.666, 23.509], [5.279, 0.504, 19.929], [9.546, 4.169, 23.521], [2.826, 7.663, 22.116], [1.309, 0.579, 18.084], [1.083, 4.257, 18.554], [0.306, 0.679, 21.928], [1.316, 2.347, 20.218], [6.046, 3.72, 17.905], [4.298, 4.164, 23.515], [2.255, 2.45, 18.317], [1.7, 9.804, 16.379], [5.586, 2.418, 23.889], [9.539, 5.938, 20.308], [0.302, 4.167, 21.938], [9.546, 7.67, 23.51], [6.028, 7.642, 15.87], [10.25, 3.862, 19.956], [3.147, 2.412, 23.944], [1.404, 9.34, 20.342], [8.444, 0.59, 17.425], [0.338, 9.421, 23.872], [3.96, 2.196, 19.689], [1.714, 9.417, 22.405], [0.304, 7.665, 21.928], [2.83, 0.67, 22.119], [3.147, 9.414, 23.93], [1.636, 6.134, 20.352], [7.777, 2.328, 18.15], [5.109, 3.88, 19.698], [8.072, 8.026, 15.634], [8.396, 5.925, 23.943], [9.55, 0.671, 23.513], [5.557, 0.677, 21.93], [1.71, 2.417, 22.418], [4.284, 6.005, 19.557], [5.586, 9.418, 23.877], [3.562, 4.084, 18.093], [6.962, 5.919, 22.414], [0.118, 0.374, 19.761], [8.078, 4.17, 22.135], [6.626, 9.436, 20.332], [3.148, 5.92, 23.941], [5.408, 7.845, 19.7], [6.965, 9.421, 22.413], [4.132, 3.477, 14.865], [5.873, 7.897, 17.772], [9.933, 7.222, 16.536], [6.579, 2.46, 20.208], [4.295, 7.664, 23.504], [1.71, 5.914, 22.417], [8.399, 9.42, 23.941], [2.461, 5.824, 18.582], [0.337, 5.921, 23.889], [6.962, 2.421, 22.42], [9.356, 2.058, 19.535], [8.483, 4.275, 18.898], [9.484, 9.308, 19.566], [4.181, 9.416, 19.585], [6.879, 6.077, 20.088], [6.269, 9.895, 15.5], [1.31, 2.95, 16.409], [10.223, 9.26, 16.369], [8.398, 2.419, 23.948], [5.586, 5.918, 23.881], [0.338, 2.416, 23.892], [2.827, 4.166, 22.132], [10.068, 3.575, 15.392], [3.588, 9.242, 16.796], [8.704, 6.862, 18.104], [6.141, 5.71, 15.78], [0.39, 8.503, 10.881], [3.555, 1.642, 16.767], [0.945, 7.206, 18.059], [8.42, 10.071, 15.786], [2.529, 2.312, 14.904], [0.77, 2.696, 13.906], [8.588, 3.041, 16.504], [4.89, 0.167, 16.696], [2.167, 5.674, 14.331], [8.679, 0.805, 11.315], [4.801, 4.459, 16.438], [6.009, 0.939, 18.103], [2.104, 0.384, 14.838], [8.588, 8.71, 10.915], [4.052, 8.102, 11.971], [9.946, 1.475, 12.742], [10.099, 5.52, 15.648], [9.234, 0.465, 14.251], [8.937, 3.416, 13.588]]}, "structure_after_r2SCAN": {"cell_angstrom": [10.5, 10.5, 29.0], "elements": "Si Si O O O O O Si O O Si O O O Si O O O Si O O Si Si O O O O Si O O O O Si O Si O Si O Si O O O O O Si O Si Si Si O O Si Si O O O O O O Si O O O O O Si O Si Si O Si O O O O Hf O Hf Hf Hf O O O O O O Hf Hf Hf O O O Hf Hf Hf O O O O O Hf O O O O Hf Hf O O Hf O Hf O O O Hf Hf O O O Hf Hf O O Hf O Hf Hf O Hf O Hf O O O O O O O O O O O O Sn O O O Nd O O Sn Sn O O Sn O O Sn O O O Nd Sn O O O", "tags": "00011101010000001100100100011011000111101101111110000000010110110001011022212212211211211212211211212222111122221212121212111122212211111111222211111111111111111111111", "positions_angstrom": [[7.484, 8.54, 6.016], [7.099, 0.85, 6.004], [1.597, 6.34, 5.673], [3.346, 5.977, 16.435], [5.382, 4.17, 12.003], [9.775, 3.07, 11.241], [4.735, 9.194, 8.682], [9.225, 4.309, 12.264], [6.748, 2.186, 5.138], [1.468, 3.13, 9.894], [2.865, 2.581, 6.141], [6.34, 3.605, 7.248], [8.898, 7.745, 6.062], [1.711, 3.65, 5.704], [1.023, 4.974, 6.315], [5.766, 0.5, 6.904], [5.757, 6.708, 11.436], [6.467, 4.845, 9.619], [5.43, 6.338, 5.779], [4.28, 2.982, 5.5], [3.021, 1.09, 10.026], [6.027, 9.98, 8.154], [9.657, 0.68, 7.834], [2.778, 4.934, 11.882], [5.428, 6.012, 7.394], [2.886, 7.628, 7.63], [1.308, 4.886, 7.917], [3.859, 3.742, 11.653], [1.046, 6.378, 10.272], [9.919, 5.189, 6.123], [6.849, 10.473, 9.493], [3.201, 2.328, 12.349], [6.574, 5.019, 8.031], [10.076, 2.051, 8.629], [5.82, 3.424, 5.707], [1.114, 0.502, 11.782], [2.75, 0.827, 11.621], [3.692, 10.217, 12.238], [1.591, 5.753, 12.66], [6.456, 7.503, 5.35], [1.567, 7.724, 15.41], [9.8, 4.63, 9.342], [7.07, 8.876, 7.564], [1.755, 7.364, 12.486], [6.367, 5.258, 11.206], [7.916, 5.075, 11.765], [8.187, 5.648, 19.042], [2.805, 6.734, 15.061], [8.277, 10.088, 10.238], [3.097, 2.569, 7.74], [2.08, 8.963, 5.544], [1.762, 10.338, 6.374], [2.645, 7.499, 6.026], [8.332, 1.097, 7.024], [2.472, 10.2, 7.818], [7.482, 9.965, 5.204], [10.321, 6.966, 8.074], [2.595, 8.701, 10.029], [4.007, 6.961, 5.336], [0.445, 5.751, 8.981], [4.166, 7.389, 14.388], [2.395, 1.121, 5.62], [9.45, 10.093, 9.007], [3.958, 3.484, 10.05], [0.201, 0.15, 6.704], [9.241, 6.435, 6.952], [7.943, 5.784, 7.644], [10.383, 3.173, 9.706], [3.154, 8.936, 8.552], [0.028, 5.254, 12.526], [2.873, 2.548, 9.325], [5.884, 4.93, 5.052], [5.439, 3.956, 21.701], [5.441, 7.457, 21.695], [7.966, 0.463, 21.895], [0.026, 7.544, 19.652], [7.964, 7.461, 21.892], [4.182, 0.456, 23.278], [5.173, 0.291, 19.694], [9.432, 3.959, 23.29], [2.712, 7.453, 21.886], [1.23, 0.407, 17.865], [1.005, 4.062, 18.33], [0.192, 0.469, 21.697], [1.226, 2.154, 19.995], [5.978, 3.538, 17.69], [4.184, 3.954, 23.284], [2.184, 2.263, 18.11], [1.651, 9.677, 16.164], [5.472, 2.208, 23.658], [9.433, 5.737, 20.104], [0.188, 3.956, 21.707], [9.432, 7.46, 23.279], [6.003, 7.473, 15.644], [10.17, 3.685, 19.73], [3.033, 2.202, 23.713], [1.296, 9.14, 20.101], [8.379, 0.359, 17.316], [0.224, 9.211, 23.641], [3.873, 2.0, 19.464], [1.601, 9.207, 22.174], [0.19, 7.455, 21.697], [2.716, 0.459, 21.888], [3.034, 9.204, 23.699], [1.529, 5.918, 20.129], [7.698, 2.127, 17.97], [5.021, 3.69, 19.48], [8.04, 7.87, 15.425], [8.283, 5.714, 23.712], [9.436, 0.46, 23.282], [5.443, 0.466, 21.699], [1.597, 2.206, 22.187], [4.193, 5.813, 19.35], [5.472, 9.207, 23.646], [3.491, 3.902, 17.874], [6.848, 5.709, 22.184], [0.004, 0.177, 19.526], [7.964, 3.96, 21.904], [6.519, 9.233, 20.096], [3.034, 5.709, 23.71], [5.322, 7.644, 19.464], [6.851, 9.211, 22.182], [4.071, 3.367, 14.694], [5.823, 7.682, 17.54], [9.885, 7.07, 16.332], [6.484, 2.262, 19.985], [4.181, 7.454, 23.274], [1.596, 5.704, 22.186], [8.285, 9.21, 23.71], [2.365, 5.635, 18.367], [0.223, 5.711, 23.658], [6.848, 2.21, 22.189], [9.261, 1.878, 19.361], [8.413, 4.091, 18.658], [9.37, 9.11, 19.379], [4.092, 9.204, 19.317], [6.789, 5.868, 19.851], [6.252, 9.743, 15.281], [1.276, 2.791, 16.21], [10.178, 9.111, 16.198], [8.285, 2.209, 23.718], [5.472, 5.708, 23.65], [0.224, 2.206, 23.661], [2.713, 3.955, 21.901], [10.025, 3.418, 15.258], [3.545, 9.097, 16.537], [8.659, 6.695, 17.906], [6.104, 5.544, 15.563], [0.411, 8.468, 10.864], [3.485, 1.455, 16.526], [0.882, 7.024, 17.849], [8.387, 9.919, 15.63], [2.489, 2.184, 14.691], [0.729, 2.608, 13.727], [8.554, 2.793, 16.328], [4.845, 0.014, 16.426], [2.112, 5.52, 14.206], [8.625, 0.783, 11.274], [4.754, 4.328, 16.253], [5.916, 0.76, 17.877], [1.972, 0.273, 14.618], [8.629, 8.686, 10.91], [3.972, 8.012, 11.919], [9.932, 1.388, 12.639], [10.048, 5.356, 15.49], [9.216, 0.375, 14.148], [8.874, 3.315, 13.506]]}, "notes_on_the_results": {"known_limit": "Where our DFT code holds a lanthanide's 4f shell in the core, it uses pslibrary's PAW files with an added f projector. That projector was set by agreement with VASP, so a repeat in VASP isn't wholly independent. "}, "run_times": ["melt and quench of 2 cells with the learned potential PET-MAD, 64 runs (167 atoms): 2,183 to 5,127 s each on 4 vCPUs (AMD EPYC, Intel Xeon).", "r²SCAN relaxation in our DFT code, 128 runs (167 atoms): 126 to 1,354 s each on 16 vCPUs (AMD EPYC, Intel Xeon).", "HSE06 single point in our DFT code, 3 runs (167 atoms): 932 to 1,155 s each on 16 vCPUs (Intel Xeon)."]}